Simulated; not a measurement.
{"formula": "ScZr4N5", "space_group": "I4/m", "property": "plasma frequency and Fermi velocity", "method": {"name": "r²SCAN", "program": "The DFT code and BoltzTraP2 26.3.1", "known_error": "In our tests on 28 metals, its plasma frequencies missed the measured ones by 13% in the median and were mostly too high, most of all in the magnets Fe and FeSn, at 1.7 and 2.6 times the measured."}, "notes": ["BoltzTraP2 interpolated the bands from 1760 irreducible k-points. The sums over the Fermi surface are at 300 K, without spin–orbit coupling. The plasma frequency is Drude's, unscreened. All electrons are taken to have one mean free path λ, which isn't calculated. Correlations that make electrons heavier are left out."], "values": {"plasma_frequency_eV": 7.05, "rms_fermi_velocity_1e5_m_per_s": 8.84, "resistivity_times_mean_free_path_1e-16_ohm_m2": 9.2, "lowest_plasma_frequency_eV": 6.69, "highest_plasma_frequency_eV": 7.72, "resistivity_times_mean_free_path_along_best_axis_1e-16_ohm_m2": 7.89, "resistivity_times_mean_free_path_along_worst_axis_1e-16_ohm_m2": 10.0}, "structure": {"cell": {"a": 7.218, "c": 4.571}, "sites": [["Sc", "2a", 0, 0, 0], ["Zr", "8h", 0.2009, 0.3976, 0], ["N", "2b", 0, 0, 0.5], ["N", "8h", 0.0977, 0.7024, 0]], "relaxed_in": "r²SCAN", "starting_structure": "a calculated one from the Alexandria database"}, "ground_state": {"method": "r²SCAN", "program": "dft", "energy_above_hull_meV_per_atom": 5, "magnetic_order": "none"}, "notes_on_the_results": {"notes": ["The plasma frequency is 6.69 eV in the ab plane and 7.72 along c, with a root mean square of 7.05.", "The resistivity times λ is 10.0 × 10⁻¹⁶ Ω m² in the ab plane and 7.89 along c, with a harmonic mean of 9.20."]}, "run_times": {"this_property": ["r²SCAN single point with band energies (10 atoms, 360 k-points, bands at 94 k-points): 16 s on 4 vCPUs (AMD EPYC).", "r²SCAN single point with band energies, 6 runs (10 atoms, 360 k-points): from 6 s (bands at 282 k-points) to 23 s (bands at 1,760 k-points) on 16 vCPUs (AMD EPYC), summing to 67 s.", "BoltzTraP2, band interpolation and Boltzmann transport, 4 runs (10 atoms, 5 bands): from 12 s (644 irreducible k-points) to 27 s (1,760 irreducible k-points) on 4 vCPUs (Intel Xeon), summing to 68 s.", "Together these used 23 vCPU-minutes."]}}